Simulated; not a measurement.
{"title": "On α-AlF₃(01-12) with one added AlF₃ unit, one Al atom takes 1 py", "sort": "ligand addition", "process": "A model of a step in thermal atomic layer etching. Materials and reagents are varied systematically, so this pair needn't be a known or workable etch.", "surface": "α-AlF₃(01-12) with one added AlF₃ unit. The reacting atom is the added Al. It starts with 5 F as neighbours, of which 1 F is terminal.", "notation": "Each energy is that of its equation's right side less the left, so it's negative where energy is released. What isn't in square brackets is a gas. py is pyridine.", "series": [{"series": "On fluorides and fluorinated surfaces, a metal atom takes 1 py", "what_changes": "the surface", "here": "α-AlF₃(01-12) with one added AlF₃ unit"}, {"series": "On surfaces of AlF₃, a metal atom takes 1 py", "what_changes": "the face or the site", "here": "α-AlF₃(01-12) with one added AlF₃ unit"}, {"series": "On α-AlF₃(01-12) with one added AlF₃ unit, one Al atom takes 1 of a neutral base", "what_changes": "the ligand", "here": "py"}, {"series": "On α-AlF₃(01-12) with one added AlF₃ unit, one Al atom takes one py after another", "what_changes": "their number", "here": 1}], "method": {"slab": "The slab was cut from the crystal, at r²SCAN+rVV10's lattice, as a stoichiometric and nonpolar one whose ending the learned potential PET-MAD chose. Both its sides were relaxed in r²SCAN+rVV10 before its lowest atoms were held. One formula unit was then put on top, in the lowest place that the potential found, as a model of a rough surface. For this record DFT relaxed all but the 56 held atoms of the slab's 196 (Al₄₉F₁₄₇), in a periodic cell of 13.87 by 13.87 Å at 88° (1.92 nm²) that is 32.5 Å high.", "dft": "Plane-wave PAW DFT in our DFT code, with a cutoff of 570 eV (around which the plane waves fade out), the Γ point alone, Gaussian smearing of 0.02 eV and a dipole correction. Each gas is one molecule in a box, at the same cutoff. Structures were converged on r²SCAN+rVV10's own forces, to 0.03 eV/Å unless a doubt says otherwise, by our optimiser, in which a learned potential only chooses the next point. Each energy is then a single point with a search for lower electronic states, magnetic ones included. The values in HSE06-D3(BJ), rev-vdW-DF2, RPBE and ωB97M-V are such single points on r²SCAN+rVV10's structures, and not those methods' own minima or saddles. RPBE has no dispersion term, so can put a state that dispersion binds, as it does a large adsorbed molecule, far too high. The values on a finer k-mesh are single points on the same structures.", "search": "Each changed surface was searched with the potential PET-MAD-S 1.6, learned from r²SCAN without spin, with D3(BJ) added, in 192 to 480 relaxations from random starts, short hot dynamics, ligands placed anew and hops of anions. Only forms in which every ligand is whole and bonded to the reacting atom, and no other metal atom has moved by over 1.6 Å, were counted. Those counts include a deeper search, from new starts and with more moves of anions, for the surface without its Al atom and 3 F. The vacancy was also searched without the limit on moves, which gained 0.1 eV at most. Molecules' shapes and spins were searched with the learned potential OrbMol-v2. DFT relaxed the lowest one or few of each, and its own lowest is given. A lower form may exist.", "crystal": "The bulk crystal is AlF₃ in the space group R-3c, relaxed in r²SCAN+rVV10, with a 5×5×5 mesh of k-points."}, "known_errors": ["This sort of step hasn't been checked against measurements on surfaces.", "A search with twice the effort and another seed led DFT to a form of one of the changed surfaces over 0.1 eV lower in 11 of 46 repeated cases (by up to 1.33 eV). Those repeats were made without any deeper search. On halides, slabs with 1.5 to 2.1 times the atoms changed 12 cases' energies by 0.076 eV on average (2.1% of their mean size), and by at most 0.22. VASP, on the same structures and where it found the same total moments, changed 26 cases' energies by 0.035 eV on average (1.3% of their mean size), and by at most 0.18. A finer k-mesh changed 24 cases' energies by 0.007 eV on average (0.2% of their mean size), and by at most 0.08.", "With two or more ligands on the atom, one search alone can miss a far lower form. ", "Molecules and crystals passed our check of the changes between like cases, against measured or tabulated enthalpies, which include the vibrations that these energies lack. r²SCAN+rVV10's mean errors, with their shares of the enthalpies' mean size, were 0.17 eV (5%) for 19 sublimations of halides, 0.10 eV (9%) for 13 gaseous dimers and adducts, 0.31 eV (33%) for 9 gas reactions that each exchange two to four F for Cl (half of it from InF₃ alone) and 0.33 eV (35%) for 4 reactions that form gaseous acetylacetonates. In the first two groups its values mostly lie above the enthalpies. On r²SCAN+rVV10's structures the four shares were 4, 8, 50 and 52% in HSE06-D3(BJ); 11, 10, 39 and 46% in rev-vdW-DF2; 43, 42, 41 and 53% in RPBE; 4, 5, 35 and 24% in ωB97M-V.", "Energies are electronic ones, extrapolated to no smearing, with no zero-point, thermal or entropy terms and no spin–orbit coupling. They hold for this slab and coverage, and the slab's size wasn't varied for this case.", "These are differences between minima. No barrier was calculated, nor any decomposition of the ligands, and each gas is the one written molecule, though some would condense or form larger ones."], "values": [{"quantity": "energy to take up the last ligand", "definition": "[the starting surface] + pyridine → [the surface with 1 py on its Al atom]", "eV": {"r²SCAN+rVV10": -1.41, "HSE06-D3(BJ)": -1.14, "rev-vdW-DF2": -1.21, "RPBE": -0.27, "ωB97M-V": -1.4, "r²SCAN+rVV10 on a finer k-mesh": -1.41}, "agreement": "The 4 methods with dispersion agree on the sign, and span 0.27 eV, or 19% of r²SCAN+rVV10's value. RPBE, without dispersion, has the same sign as r²SCAN+rVV10."}, {"quantity": "energy for the atom to leave with its ligands", "definition": "[the surface with 1 py on its Al atom] → [the surface without its Al atom and 3 F] + AlF₃(py)", "eV": {"r²SCAN+rVV10": 2.92, "HSE06-D3(BJ)": 2.4, "rev-vdW-DF2": 2.23, "RPBE": 0.55, "ωB97M-V": 2.79, "r²SCAN+rVV10 on a finer k-mesh": 2.92}, "agreement": "The 4 methods with dispersion agree on the sign, and span 0.69 eV, or 24% of r²SCAN+rVV10's value. RPBE, without dispersion, has the same sign as r²SCAN+rVV10."}, {"quantity": "energy for the atom to leave as its plain halide", "definition": "[the starting surface] → [the surface without its Al atom and 3 F] + AlF₃", "eV": {"r²SCAN+rVV10": 3.51, "HSE06-D3(BJ)": 3.19, "rev-vdW-DF2": 2.85, "RPBE": 1.82, "ωB97M-V": 3.32, "r²SCAN+rVV10 on a finer k-mesh": 3.51}, "agreement": "The 4 methods with dispersion agree on the sign, and span 0.66 eV, or 19% of r²SCAN+rVV10's value. RPBE, without dispersion, has the same sign as r²SCAN+rVV10."}, {"quantity": "energy of the whole removal from this site", "definition": "[the starting surface] + pyridine → [the surface without its Al atom and 3 F] + AlF₃(py)", "eV": {"r²SCAN+rVV10": 1.51, "HSE06-D3(BJ)": 1.25, "rev-vdW-DF2": 1.02, "RPBE": 0.28, "ωB97M-V": 1.39, "r²SCAN+rVV10 on a finer k-mesh": 1.51}, "agreement": "The 4 methods with dispersion agree on the sign, and span 0.49 eV, or 32% of r²SCAN+rVV10's value. RPBE, without dispersion, has the same sign as r²SCAN+rVV10."}, {"quantity": "energy of the whole removal from the bulk crystal", "definition": "[one Al atom's share of the bulk crystal] + pyridine → AlF₃(py)", "eV": {"r²SCAN+rVV10": 1.42, "HSE06-D3(BJ)": 1.2, "rev-vdW-DF2": 0.99, "RPBE": 0.28, "ωB97M-V": 1.33}, "agreement": "The 4 methods with dispersion agree on the sign, and span 0.43 eV, or 30% of r²SCAN+rVV10's value. RPBE, without dispersion, has the same sign as r²SCAN+rVV10."}], "notes": ["In the search for the surface with 1 py on its Al atom, the learned potential met a form 0.85 eV below its own lowest, in which a ligand was no longer bonded to the reacting atom, and which DFT didn't calculate. That form was passed over, so the state may be metastable."], "states": {"about": "All of these are r²SCAN+rVV10's, unless a key names another method. An atom's number is its place in the cell, and a bonded neighbour is any atom within about 1.3 times the sum of the covalent radii. A slab's gap and edges are those of the whole thin slab at its k-points, surface states and underside included, so they aren't the material's own. Where a molecule has no bound empty level, its LUMO is a state of its box. The dipole is the whole cell's, and is positive where its positive end is on top. Numbers differ from state to state. Positions are those of the reacting atom, its ligands and their bonded neighbours, or of the atoms around a vacancy, with the vacuum along +z.", "each": [{"state": "the starting surface", "formula": "Al₄₉F₁₄₇", "bonded_neighbours_Å": {"Al193": "F195 1.63, F181 1.83, F196 1.84, F194 1.84, F183 1.85"}, "bonds_that_tie_it_to_the_surface_Å": {"Al193": [1.83, 1.84, 1.84, 1.85]}, "bader_charges_e": {"Al193": 2.64}, "gap_eV": {"r²SCAN+rVV10": 6.67, "HSE06-D3(BJ)": 8.11}, "band_edges_from_the_vacuum_eV": {"r²SCAN+rVV10": {"highest_filled": -9.94, "lowest_empty": -3.27}, "HSE06-D3(BJ)": {"highest_filled": -11.13, "lowest_empty": -3.02}}, "dipole_e_Å": 0.18, "positions_Å": "F181 3.50 0.83 16.38; F183 1.04 3.36 16.57; Al193 2.30 2.06 16.99; F194 1.07 0.82 16.41; F195 2.34 2.02 18.61; F196 3.59 3.25 16.41"}, {"state": "the surface with 1 py on its Al atom", "formula": "Al₄₉C₅H₅NF₁₄₇", "other_starts_relaxed_by_dft_lie_higher_by_eV": [0.05, 0.18, 0.58], "bonded_neighbours_Å": {"Al193": "F183 1.83, F174 1.84, F181 1.85, F194 1.85, F196 1.86, N197 1.94"}, "bonds_that_tie_it_to_the_surface_Å": {"Al193": [1.83, 1.84, 1.85, 1.85, 1.86]}, "ligands'_bonds_to_metal_atoms_Å": ["py: N197–Al193 1.94"], "rise_from_its_starting_place_Å": -0.49, "bader_charges_e": {"Al193": 2.63, "N197": -1.48, "sum over the ligands": 0.09}, "gap_eV": {"r²SCAN+rVV10": 4.58, "HSE06-D3(BJ)": 5.65}, "band_edges_from_the_vacuum_eV": {"r²SCAN+rVV10": {"highest_filled": -7.78, "lowest_empty": -3.2}, "HSE06-D3(BJ)": {"highest_filled": -8.49, "lowest_empty": -2.84}}, "dipole_e_Å": 2.53, "positions_Å": "F174 2.40 3.00 14.77; F181 3.49 0.98 16.27; F183 0.95 3.61 16.45; Al193 2.30 2.37 16.49; F194 1.07 1.01 16.28; F196 3.83 3.42 16.47; N197 2.30 2.25 18.43; C198 2.77 3.27 19.17; C199 2.80 3.23 20.55; C200 2.32 2.09 21.19; C201 1.83 1.04 20.43; C202 1.83 1.15 19.06; H203 3.15 4.13 18.62; H204 3.19 4.07 21.10; H205 2.33 2.03 22.27; H206 1.44 0.14 20.89; H207 1.45 0.36 18.42"}, {"state": "pyridine", "formula": "C₅H₅N", "bader_charges_e": {"N1": -1.24}}, {"state": "the surface without its Al atom and 3 F", "formula": "Al₄₈F₁₄₄", "bonded_neighbours_Å": {"F180": "Al35 1.66", "F192": "Al45 1.66", "Al45": "F192 1.66, F173 1.84, F169 1.84, F182 1.85, F174 1.86, F168 1.90", "Al34": "F150 1.73, F173 1.76, F149 1.76, F148 1.76, F152 1.76", "Al47": "F146 1.73, F65 1.75, F169 1.76, F145 1.76, F175 1.76", "F182": "Al16 1.76, Al45 1.85", "Al16": "F101 1.73, F102 1.75, F100 1.76, F182 1.76, F103 1.76"}, "gap_eV": {"r²SCAN+rVV10": 6.76, "HSE06-D3(BJ)": 8.2}, "dipole_e_Å": 0.0, "positions_Å": "Al16 -2.95 3.88 14.53; Al34 3.98 3.88 14.53; Al45 0.55 3.86 14.92; Al47 0.38 0.41 14.53; F180 3.59 0.81 16.50; F182 -1.21 4.09 14.41; F192 0.24 4.27 16.49"}, {"state": "AlF₃(py)", "formula": "AlC₅H₅NF₃", "bonded_neighbours_Å": {"Al1": "F3 1.66, F2 1.66, F4 1.66, N5 1.96"}, "bader_charges_e": {"Al1": 2.6, "F2": -0.88, "F3": -0.89, "F4": -0.88, "N5": -1.46}, "homo_lumo_gap_eV": {"r²SCAN+rVV10": 4.94, "HSE06-D3(BJ)": 5.73}, "positions_Å": "Al1 7.55 10.68 7.07; F2 8.73 11.15 6.01; F3 6.24 9.94 6.37; F4 7.18 11.69 8.33; N5 8.46 9.22 8.02; C6 9.39 8.49 7.39; C7 10.02 7.43 8.02; C8 9.68 7.12 9.33; C9 8.72 7.89 9.98; C10 8.13 8.94 9.29; H11 9.62 8.78 6.38; H12 10.77 6.86 7.48; H13 10.16 6.30 9.84; H14 8.44 7.69 11.00; H15 7.39 9.58 9.74"}, {"state": "AlF₃", "formula": "AlF₃", "bonded_neighbours_Å": {"Al1": "F4 1.63, F3 1.63, F2 1.63"}, "bader_charges_e": {"Al1": 2.6, "F4": -0.87}}]}, "run_times": ["r²SCAN+rVV10 relaxation in our DFT code, with the learned potential PET-MAD choosing the steps, 7 runs (192 to 207 atoms): 95 to 227 s each on 16 vCPUs (AMD EPYC, Intel Xeon).", "r²SCAN+rVV10 single point in our DFT code, with a search for lower electronic states, 10 runs (192 to 207 atoms): 101 to 400 s each on 16 vCPUs (AMD EPYC).", "search for low forms with the learned potential PET-MAD and D3(BJ), 5 runs (192 to 207 atoms): 3,672 to 7,269 s each on 16 vCPUs (AMD EPYC, Intel Xeon).", "search for low forms with the learned potential PET-MAD and D3(BJ) (196 atoms): 4,768 s on 32 vCPUs (AMD EPYC).", "rev-vdW-DF2 single point in our DFT code, with a search for lower electronic states, 4 runs (192 to 207 atoms): 75 to 141 s each on 16 vCPUs (AMD EPYC, Intel Xeon).", "RPBE single point in our DFT code, with a search for lower electronic states, 4 runs (192 to 207 atoms): 63 to 93 s each on 16 vCPUs (AMD EPYC, Intel Xeon).", "HSE06-D3(BJ) single point in our DFT code, with a search for lower electronic states, 2 runs (196 to 207 atoms): 17 to 26 s each on one H200.", "ωB97M-V single point in our DFT code, with a search for lower electronic states, 2 runs (196 to 207 atoms): 52 to 62 s each on one H200.", "a run of our DFT code that needed more memory (207 atoms): 1,417 s on 16 vCPUs (Intel Xeon).", "r²SCAN+rVV10 single point in our DFT code, with a search for lower electronic states (207 atoms): 215 s on 32 vCPUs (AMD EPYC).", "search for a molecule's low forms with the learned potential OrbMol-v2, 3 runs (4 to 15 atoms): 21 to 45 s each on 8 vCPUs (AMD EPYC, Intel Xeon).", "r²SCAN+rVV10 relaxation of a molecule in our DFT code, with the learned potential OrbMol-v2 choosing the steps, 3 runs (4 to 15 atoms): 13 to 208 s each on 16 vCPUs (AMD EPYC).", "r²SCAN+rVV10 single point of a molecule in our DFT code, with a search for lower electronic states, 6 runs (4 to 15 atoms): 29 to 162 s each on 8 vCPUs (AMD EPYC, Intel Xeon).", "rev-vdW-DF2 single point of a molecule in our DFT code, with a search for lower electronic states, 3 runs (4 to 15 atoms): 18 to 45 s each on 8 vCPUs (AMD EPYC).", "RPBE single point of a molecule in our DFT code, with a search for lower electronic states, 3 runs (4 to 15 atoms): 10 to 27 s each on 8 vCPUs (AMD EPYC).", "HSE06-D3(BJ) single point of a molecule in our DFT code, with a search for lower electronic states, 2 runs (4 to 11 atoms): 20 to 37 s each on 8 vCPUs (AMD EPYC).", "ωB97M-V single point of a molecule in our DFT code, with a search for lower electronic states, 2 runs (4 to 11 atoms): 63 to 92 s each on 8 vCPUs (AMD EPYC).", "HSE06-D3(BJ) single point in our DFT code, with a search for lower electronic states, 2 runs (192 atoms): 418 to 428 s each on 16 vCPUs (AMD EPYC).", "ωB97M-V single point in our DFT code, with a search for lower electronic states, 2 runs (192 atoms): 1,727 to 2,219 s each on 16 vCPUs (AMD EPYC).", "HSE06-D3(BJ) single point of a molecule in our DFT code, with a search for lower electronic states (15 atoms): 14 s on one H100.", "ωB97M-V single point of a molecule in our DFT code, with a search for lower electronic states (15 atoms): 16 s on one H200.", "r²SCAN+rVV10 single point of the bulk crystal in our DFT code, with a search for lower electronic states (8 atoms): 4 s on 16 vCPUs (AMD EPYC).", "rev-vdW-DF2 single point of the bulk crystal in our DFT code, with a search for lower electronic states (8 atoms): 4 s on 16 vCPUs (AMD EPYC).", "RPBE single point of the bulk crystal in our DFT code, with a search for lower electronic states (8 atoms): 3 s on 16 vCPUs (AMD EPYC).", "HSE06-D3(BJ) single point of the bulk crystal in our DFT code, with a search for lower electronic states (8 atoms): 42 s on 16 vCPUs (AMD EPYC).", "ωB97M-V single point of the bulk crystal in our DFT code, with a search for lower electronic states (8 atoms): 23 s on one H200."]}